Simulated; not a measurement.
{"formula": "K3Ca2RhO6", "space_group": "C2/m", "property": "electric field gradients and quadrupole couplings", "method": {"name": "r²SCAN", "program": "dft", "known_error": "In our tests on 74 crystals, none a known magnet or with a U, 83 quadrupole couplings lay typically 10% from the measured ones, but small ones can be far off, and in four salts with nearly degenerate d orbitals Fe's Mössbauer splittings were mostly 1.6 to 3 times too large."}, "notes": ["The gradients are for atoms at rest. Vzz is the tensor's principal value of largest size. A coupling is the size of eQVzz/h, for the isotope's tabulated quadrupole moment Q (Stone, IAEA, INDC(NDS)-0833, 2021). A site's number counts its element's sites in the structure's order.", "The gradients are those of the magnetic state, whose order, uneven filling of the orbitals or slight distortion can give a site a gradient or an asymmetry that the structure's symmetry forbids. Where it makes a site's atoms differ, the largest is given. An NQR line leaves out the hyperfine field of that order, which would split it.", "The remaining notes are on the crystal's structure and ground state.", "r²SCAN can choose the wrong magnetic order, or give one to a crystal that really has none."], "caution": "The crystal's structure or ground state is in some doubt; see the notes after the results.", "structure": {"cell": {"a": 5.758, "b": 10.049, "c": 6.355, "beta": 107.54}, "sites": [["K", "2a", 0, 0, 0], ["K", "4g", 0, 0.3312, 0], ["Ca", "4h", 0, 0.1686, 0.5], ["Rh", "2d", 0, 0.5, 0.5], ["O", "4i", 0.2795, 0, 0.6815], ["O", "8j", 0.2101, 0.3528, 0.6877]], "relaxed_in": "r²SCAN", "starting_structure": "a calculated one from the Alexandria database"}, "values": {"sites": {"K1": {"Vzz_1e21_V_per_m2": -7.37, "asymmetry": 0.37, "Vzz_axis": "at 35° to its shortest bond (to O)", "isotope": "39K", "quadrupole_coupling_size_MHz": 10.7, "highest_NQR_line_MHz": 5.49}, "K2": {"Vzz_1e21_V_per_m2": -5.4, "asymmetry": 0.09, "Vzz_axis": "along c", "isotope": "39K", "quadrupole_coupling_size_MHz": 7.87, "highest_NQR_line_MHz": 3.94}, "Ca": {"Vzz_1e21_V_per_m2": 3.47, "asymmetry": 0.12, "isotope": "43Ca", "quadrupole_coupling_size_MHz": 3.43, "highest_NQR_line_MHz": 0.733}, "Rh": {"Vzz_1e21_V_per_m2": 14.5, "asymmetry": 0.07}, "O1": {"Vzz_1e21_V_per_m2": 7.67, "asymmetry": 0.01, "isotope": "17O", "quadrupole_coupling_size_MHz": 4.75, "highest_NQR_line_MHz": 1.42}, "O2": {"Vzz_1e21_V_per_m2": 10.7, "asymmetry": 0.35, "isotope": "17O", "quadrupole_coupling_size_MHz": 6.63, "highest_NQR_line_MHz": 1.94}}}, "ground_state": {"method": "r²SCAN", "program": "dft", "energy_above_hull_meV_per_atom": 5, "magnetic_order": "antiferromagnetic"}, "notes_on_the_results": {"notes": ["The remaining notes are on the crystal's structure and ground state.", "Without a U, the gap in r²SCAN of a compound with moments on an open d shell can be several times too narrow.", "The ground state leaves out spin–orbit coupling, which is strong on Rh, and can change or remove the moments, and with them the order and any gap."]}, "run_times": {"this_property": ["r²SCAN single point with electric field gradients (24 atoms, 120 k-points, spin-polarised): 67 s on 16 vCPUs (Intel Xeon)."]}}